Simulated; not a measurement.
{"formula": "CoCrGeO6", "space_group": "P4_2nm", "property": "magnetocrystalline anisotropy and orbital moments", "method": {"name": "r²SCAN with spin–orbit coupling, by second variation with a local stand-in for r²SCAN's exchange–correlation kernel in the spins' response", "program": "dft", "known_error": "On 20 ferromagnetic metals in our tests, given their measured structures and orders, it had the measured easy direction for 15 and the anisotropy constant within a factor of two for 10, but another order can reverse its sign."}, "notes": ["The finest k-mesh has 1,728 points, with 98 empty bands and a smearing of 0.1 eV.", "An element's sites are numbered as they come in the structure.", "The remaining notes are on the crystal's structure and ground state.", "r²SCAN+U can choose the wrong magnetic order, or give one to a crystal that really has none."], "caution": "The crystal's structure or ground state is in some doubt; see the notes after the results.", "values": {"anisotropy_constant_MJ_per_m3": null}, "structure": {"cell": {"a": 4.359, "c": 8.63}, "sites": [["Co", "2a", 0, 0, 0], ["Cr", "2a", 0, 0, 0.3333], ["Ge", "2a", 0, 0, 0.6678], ["O", "4c", 0.1963, 0.1963, 0.8333], ["O", "4c", 0.1952, 0.1952, 0.1676], ["O", "4c", 0.1964, 0.1964, 0.5002]], "relaxed_in": "r²SCAN+U (U = 2.3 eV on Co and 1 eV on Cr)", "starting_structure": "a calculated one from the Alexandria database"}, "ground_state": {"method": "r²SCAN+U", "program": "dft", "energy_above_hull_meV_per_atom": 98, "magnetic_order": "ferromagnetic"}, "notes_on_the_results": {"notes": ["None of the figures below is given as a value, since it is an oxide or a halide that comes out as a metal, which is often false and then spoils the anisotropy.", "Spin–orbit coupling is added to the collinear state by second variation. In r²SCAN the spin moments within atomic spheres are Co −0.34, Cr 1.50, O1 −0.07, O2 −0.06, O3 −0.11 μB. This calculation leaves out the U, so its moments and gap differ from the ground state's. The net spin moment gives μ₀M = 0.14 T. The magnetic atoms are taken to be those of Cr.", "The easy axis comes out as c. Spins at right angles to it, along a, cost 0.0236 meV per magnetic atom more, so K = 0.046 MJ/m³, to within about 0.010 from the k-points and their smearing.", "Orbital moments within atomic spheres, in second variation, with the spins along c and then along a, and positive where parallel to the atom's spin: Co 0.018 and 0.013; Cr −0.026 and −0.025; O3 0.003 and 0.001 μB.", "The remaining notes are on the crystal's structure and ground state.", "The crystal comes out as a metal with its U, which suits insulators: a U favours moments, and an order of charges or orbitals that would open a gap can be missed."]}, "run_times": {"this_property": ["r²SCAN single point with force-theorem magnetic anisotropy, 2 runs (18 atoms, 216 k-points, spin-polarised): 63 s and 2.4 min (1,728-point k-mesh for the non-self-consistent bands) on 16 vCPUs (AMD EPYC).", "pymatgen, Ewald sums of magnetic dipoles: 1 s on 4 vCPUs (Intel Xeon).", "Together these used 56 vCPU-minutes."]}}